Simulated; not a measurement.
{"formula": "KNiUS4", "space_group": "P2_1/m", "property": "band gap", "method": {"name": "HSE06, without phonons or spin–orbit coupling", "program": "dft", "known_error": "In our tests HSE06 left no gap in two magnets that are measured to have one of about 1 eV or more."}, "notes": ["The calculation keeps the crystal's symmetry, so it could miss a gap that needs orbitals or charges to order, or atoms to pair.", "The remaining notes are on the crystal's structure and ground state.", "A partly filled 5f shell has several states in r²SCAN, and a calculation can end in one that is up to 0.1 eV per atom above the lowest, with another gap and another ranking of the magnetic orders.", "The ground state's moments on uranium are the spins alone, without the orbital moments that spin–orbit coupling brings. The real moments on uranium, and their order, may be quite different, or they may vanish.", "r²SCAN puts the filled 5f levels of uranium too high and the empty ones too low, which can close a gap.", "r²SCAN can give a metal moments that are too large, or that the real one lacks, and can choose the wrong order."], "caution": "Some of these results are doubtful; see the notes after them.", "structure": {"cell": {"a": 6.579, "b": 5.832, "c": 8.732, "beta": 107.47}, "sites": [["K", "2e", 0.2389, 0.25, 0.4419], ["Ni", "2e", 0.7263, 0.25, 0.821], ["U", "2e", 0.2408, 0.25, 0.9433], ["S", "2e", 0.9195, 0.25, 0.0753], ["S", "2e", 0.9423, 0.25, 0.6713], ["S", "4f", 0.482, 0.5084, 0.7926]], "relaxed_in": "r²SCAN", "starting_structure": "a calculated one from the Alexandria database"}, "values": {"band_gap_eV": 0.0}, "ground_state": {"method": "r²SCAN", "program": "dft", "energy_above_hull_meV_per_atom": 82, "band_gap_eV": 0.0, "band_gap_with_spin_orbit_eV": 0.0, "magnetic_order": "antiferromagnetic"}, "notes_on_the_results": {"notes": ["The moments change markedly in HSE06: one on U is 1.17 μB and has turned over, against 1.61 μB in r²SCAN.", "The remaining notes are on the crystal's structure and ground state.", "The ground state's bands, in r²SCAN, touch or overlap only slightly, and that functional can close a real gap."]}, "run_times": {"this_property": ["HSE06 single point with band energies (14 atoms, 48 k-points, bands at 7 k-points, spin-polarised): 65 min on 16 vCPUs (Intel Xeon).", "HSE06 single point with band energies (14 atoms, 48 k-points, bands at 7 k-points, spin-polarised): 15 min on 32 vCPUs (Intel Xeon).", "PBEsol+U single point, 3 runs (14 atoms, 12 k-points, spin-polarised): 29 to 71 s each on 4 vCPUs (Intel Xeon), summing to 2.4 min.", "PBEsol+U search for the lowest filling of the orbitals (14 atoms, 12 k-points, spin-polarised, light settings): 2.2 min on 4 vCPUs (Intel Xeon).", "Together these used 25 vCPU-hours."]}}